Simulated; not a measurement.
{"step": "SiH4* → SiH3* + H*", "covered_by": "Me-amd*, 5 in the cell, or 3.1 a nm²", "abbreviations": {"Me-amd": "N,N'-dimethylacetamidinate, C4H9N2"}, "face": "Ru(0001)", "about": "Part of a network of reactions for the thermal atomic layer deposition of Ru on itself. The slab was cut from the crystal at rev-vdW-DF2's lattice (a = 2.711, c = 4.276 Å), and is 6.4 Å thick, with its lowest 50% of atoms held. In rev-vdW-DF2's tests of this slab with Cl, CO and an adatom, a finer k-mesh than the energies' moved an energy of adsorption by up to 0.01 eV (0.5%), a wider cell (where the site was the same) by 0.01 eV (0.6%), and more held layers by 0.07 eV (3.3%), where the percentages are of those energies' mean size.", "method": "Plane-wave PAW DFT in our DFT code. rev-vdW-DF2 made the structures and vibrations, from starts that learned potentials proposed, and r²SCAN+rVV10, optB88-vdW and RPBE are single points on those structures. optB88-vdW is close kin to rev-vdW-DF2, so their agreement shows little. RPBE has no dispersion, so it binds large fragments too weakly, to the slab and to each other. A star marks what is adsorbed. Energies are electronic, with no zero-point energy unless they say so. PET-MAD ran with D3 dispersion. The slab is Ru100, with its lowest 50 atoms held, in a cell of 1.59 nm² by 25 Å, with a dipole correction. Its k-mesh is 2×2 shifted for structures and 3×3 shifted for energies, which are extrapolated from a Gaussian smearing of 0.2 eV. Each energy had a search for lower electronic states. rev-vdW-DF2's also tested for a magnet, and the other methods have spin only where it found one. In a bond or a structure the slab's atoms are marked (s) and the layer's (l), and z is from the slab's highest atom under the layer alone. Atoms count as bonded within 1.22 times the sum of their covalent radii plus 0.1 Å, and hollows of different stacking aren't told apart. Wavenumbers are with the slab held still, so by the reduced mass the stretch of a bond to one of its atoms is too low, by up to about half where that atom is much the lighter. The layer is held still too, so the stretch of a heavy atom's bond to one of its light atoms can be several times too low. The layer's copies are spectators, and whatever the equation names is added to them. Every structure has that same count, which stay whole on the slab but are arranged anew, and its energy is taken against the layer alone, as its own search arranged it, which needn't be the lowest way. What is added can squeeze the spectators into the rest of a small cell, which can cost more than on a wide face at this coverage. Only a metal atom that is added, bare or in a complex, may bond to spectators, and not if one of its ligands is their like. Any other bond to one counts as another species, and so as another step. Whether such a layer would form, or last at a process's temperature, isn't tested here. Each reactant and product is at its lowest found, in a cell of its own with the whole layer. But SiH4* was sought by landing the free molecule, so a lower form may lie behind a barrier. A path may pass through such a form, and the values still count from the given one.", "the_layer_alone_in_rev-vdW-DF2": {"copies_by_their_bonds": {"N to 1 Ru (×2)": 3, "N to 1 Ru; N to 2 Ru": 2}}, "search": "The learned potential PET-MAD began 18 scans and 40 guesses with the bonds half made, tried tops in 32 further arrangements of the spectators, and refined the lowest. DFT tried 3 of its lowest paths, and a lower one may exist. Moves between sites, of the spectators too, are taken to be faster than the step.", "known_errors": ["Against 15 barriers of small molecules on Ru, Rh, Ir and NiAl, derived from measurements (three are those of functionals that match molecular beams, one of them RPBE), the mean absolute error was 0.41 eV (46% of the mean size) in rev-vdW-DF2, 0.50 (55%) in r²SCAN+rVV10, 0.35 (39%) in optB88-vdW and 0.16 (18%) in RPBE. On average rev-vdW-DF2 put the 7 from the gas 0.56 eV (77%) too low, the 5 splittings on the surface 0.29 eV (31%) too low and the 3 recombinations 0.28 eV (22%) too high. In rev-vdW-DF2, 29 differences between them of over 0.2 eV (0.87 on average) were 58% off, and 86% had the right sign. So rev-vdW-DF2 missed our pass mark (0.2 eV and 25%, with differences under 50% off and 85% right in sign). RPBE met it. Trends between faces are barely tested. No measured case had a halogen, a precursor or a large ligand, or was on Mo or a silicide.", "That check is of clean faces. Among spectators only two values were checked, water's binding among O on Ru and CO's barrier to burning among O on Rh (with 0.44 of a layer, against the measured 0.5), and the mean absolute error was 0.18 eV (20% of the mean size) in rev-vdW-DF2, 0.33 (37%) in r²SCAN+rVV10, 0.18 (21%) in optB88-vdW and 0.27 (30%) in RPBE. These are too few for a pass.", "A lower arrangement may exist. A fragment that is no step's reactant has seldom had such a start.", "Of 161 random states and tops on covered faces, a search twice as long from another seed found one lower by over 0.1 eV for 29 (18%), by 1.12 eV at most, and only a higher one for 25. It found one for 1 of the 2 that had none.", "In 14 random cases with no spin in the narrower cells, VASP's r²SCAN+rVV10 gave the saddles' heights over their two ends within 0.008 eV of this program's on average (1.0% of their mean size), and 0.04 eV at worst."], "outcome": "The top is a saddle that was converged on DFT's forces, with a negative curvature along its mode. DFT relaxations from its two sides gave the structures before and after it. Those could stop at 0.05 eV/Å, so either may be a shelf and no true minimum.", "top_above_the_reactants_eV": {"covered": {"rev-vdW-DF2": 0.0, "r²SCAN+rVV10": 0.01, "optB88-vdW": 0.0, "RPBE": 0.01, "range": "0.01 eV, of values near zero (0.01 eV without RPBE)"}}, "top_above_the_free_molecule_eV": {"covered": {"rev-vdW-DF2": -1.89, "r²SCAN+rVV10": -2.29, "optB88-vdW": -1.54, "RPBE": -0.28, "range": "2.01 eV, 134% of their mean size (0.75 eV without RPBE)", "signs": "agree"}}, "top_above_the_products_eV": {"covered": {"rev-vdW-DF2": 0.69, "r²SCAN+rVV10": 0.74, "optB88-vdW": 0.78, "RPBE": 1.12, "range": "0.43 eV, 52% of their mean size (0.09 eV without RPBE)"}}, "reaction_energy_eV": {"covered": {"rev-vdW-DF2": -0.69, "r²SCAN+rVV10": -0.73, "optB88-vdW": -0.77, "RPBE": -1.11, "range": "0.42 eV, 51% of their mean size (0.08 eV without RPBE)", "signs": "agree"}}, "rates": {"about": "By transition-state theory, at kT/h over the highest in free energy of the top and the two sides, with no tunnelling, diffusion or count of equivalent paths. Where two fragments meet, a constant is per site, and is to be multiplied by both coverages. The adsorbate's atoms vibrate harmonically on a rigid slab, with imaginary modes and those under 50 cm⁻¹ raised to that, which understates the entropy of what is loosely bound. They leave out the layer's own vibrations and the entropy of its arrangements.", "°C": [200, 300, 400], "forward": {"rev-vdW-DF2_zero_point_change_to_the_top_eV": -0.02, "rev-vdW-DF2_prefactor_over_the_top_at_300_°C_per_s": "6.1e+12", "log10_rate_constant_per_s": {"rev-vdW-DF2": [13.0, 13.0, 13.0], "r²SCAN+rVV10": [12.9, 12.9, 12.9], "optB88-vdW": [12.9, 12.9, 12.9], "RPBE": [12.9, 12.9, 12.9], "range": [0.1, 0.1, 0.1], "range_without_RPBE": [0.1, 0.1, 0.1]}}, "backward": {"rev-vdW-DF2_zero_point_change_to_the_top_eV": -0.01, "rev-vdW-DF2_prefactor_over_the_top_at_300_°C_per_s": "1.0e+13", "log10_rate_constant_per_s": {"rev-vdW-DF2": [5.7, 7.0, 8.0], "r²SCAN+rVV10": [5.2, 6.6, 7.6], "optB88-vdW": [4.8, 6.3, 7.3], "RPBE": [1.2, 3.3, 4.8], "range": [4.5, 3.7, 3.2], "range_without_RPBE": [0.9, 0.7, 0.7]}}, "from_the_gas": {"about": "Of an ideal gas that is trapped at every collision, and then either leaves or takes this step, on 15 sites a nm². It assumes a free way to where the path begins, which may be a ready hole in the layer, so the real chance may be orders of magnitude lower.", "collisions_per_site_and_s_at_10_Pa": [14000.0, 13000.0, 12000.0], "log10_chance_per_collision_if_the_way_in_is_free": {"rev-vdW-DF2": [0.0, 0.0, 0.0], "r²SCAN+rVV10": [0.0, 0.0, 0.0], "optB88-vdW": [0.0, 0.0, 0.0], "RPBE": [-0.4, -0.8, -1.1], "range": [0.4, 0.8, 1.1], "range_without_RPBE": [0.0, 0.0, 0.0]}}}, "in_rev-vdW-DF2": {"apart": {"SiH4*": "Si to 3 Ru; H to 1 Ru (×3)", "H*": "H to 3 Ru", "SiH3*": "Si to 3 Ru; H to 1 Ru (×2)"}, "along_the_path": {"before": {"eV_against_the_top_on_the_structures_mesh": 0.0, "parting_Si1–H5_Å": 1.84, "bonded": "Si to 3 Ru; H to 1 Ru (×3)"}, "top": {"eV_against_the_top_on_the_structures_mesh": 0.0, "parting_Si1–H5_Å": 2.02, "bonded": "Si to 3 Ru; H to 1 Ru (×3)"}, "after": {"eV_against_the_top_on_the_structures_mesh": -0.17, "parting_Si1–H5_Å": 2.79, "bonded": "Si to 3 Ru; H to 1 Ru (×2); H to 3 Ru"}}, "at_the_top": {"bonds_to_the_slab_Å": {"Si1–Ru(s)": [2.32, 2.36, 2.36], "H3–Ru(s)": [1.69], "H4–Ru(s)": [1.69], "H5–Ru(s)": [1.66]}, "own_bonds_Å": {"Si1–H2": 1.51, "Si1–H3": 1.79, "Si1–H4": 1.81}, "bader_charge_e": 0.12, "bader_charges_e": {"Si1": 1.67, "H2": -0.65, "H3": -0.34, "H4": -0.34, "H5": -0.21}, "work_function_eV": {"the_layer_alone": 2.63, "with_it": 2.78}, "wavenumbers_cm-1": "215i 212 253 377 461 499 546 579 649 801 873 1758 1772 1789 2052", "to_the_nearest_spectators_Å": ["H4–H(l) 2.04", "Si1–N(l) 3.23", "Si1–N(l) 3.30"], "structure_Å": "Si1 0.00 0.00 1.62; H2 0.04 -0.02 3.13; H3 0.06 1.79 1.61; H4 -1.59 -0.86 1.63; H5 1.42 -1.44 1.52; Ru(s) -1.47 -0.79 -0.05; Ru(s) 1.37 -0.86 -0.04; Ru(s) -0.01 1.65 -0.07; H(l) -2.08 -2.14 3.15; N(l) 2.87 1.38 2.12; N(l) -2.73 1.78 2.10"}}, "notes": ["Some of the clean face's values are from a cell of another width."], "doubts": ["The barrier to getting through the layer from the gas has no estimate here, and may be what limits this step.", "Some of these results are doubtful; see the notes after them."], "notes_on_the_results": {"doubts": ["In rev-vdW-DF2 1 of 4 starts of SiH4* didn't stay as they were. The lowest of those became SiH3* + H*, 0.23 eV below the given state, which may be short-lived.", "On PET-MAD 11 of 56 starts of SiH4* broke up, so it may split where it reaches the slab, as most of those starts put it in a ready hole in the layer. Its state is only the lowest that stayed whole."]}, "run_times": ["a search for a fragment's layers with the learned potential PET-MAD (220 atoms): 5,787 s on 16 vCPUs (AMD EPYC).", "anneals by molecular dynamics, and relaxations with a learned potential, and not DFT (175 atoms): 136 s on one shared H100.", "relaxations with a learned potential, and not DFT (175 atoms): 3 s on one shared H100.", "rev-vdW-DF2 relaxation of a slab in our DFT code, 4 runs (175 atoms): 212 to 501 s each on 16 vCPUs (AMD EPYC).", "rev-vdW-DF2 single point on a slab in our DFT code, with a search for lower electronic states, 3 runs (175 to 180 atoms): 58 to 1,808 s each on 16 vCPUs (AMD EPYC, Intel Xeon).", "a search for a fragment's poses with the learned potential PET-MAD (105 atoms): 197 s on 16 vCPUs (AMD EPYC).", "a search for a fragment's poses among spectators with the learned potential PET-MAD (180 atoms): 2,411 s on 16 vCPUs (AMD EPYC).", "a search for a step's saddles with the learned potential PET-MAD (180 atoms): 1,431 s on 16 vCPUs (AMD EPYC).", "rev-vdW-DF2 search for a saddle and its ends in our DFT code, with the learned potential PET-MAD choosing the steps (180 atoms): 2,957 s on 16 vCPUs (AMD EPYC).", "r²SCAN+rVV10 single point on a slab in our DFT code, with a search for lower electronic states, 2 runs (175 to 180 atoms): 311 to 525 s each on 16 vCPUs (AMD EPYC).", "optB88-vdW single point on a slab in our DFT code, with a search for lower electronic states, 2 runs (175 to 180 atoms): 117 to 417 s each on 16 vCPUs (AMD EPYC, Intel Xeon).", "RPBE single point on a slab in our DFT code, with a search for lower electronic states, 2 runs (175 to 180 atoms): 86 to 273 s each on 16 vCPUs (AMD EPYC).", "rev-vdW-DF2 force constants of an adsorbate by finite differences in our DFT code (180 atoms): 1,313 s on 16 vCPUs (Intel Xeon)."]}